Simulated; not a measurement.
{"series": "Guests on As's site in As2Se3 (C2/m)", "what_changes": "the guest", "about": "These values are gathered from the members' own records, and the series may have further members that aren't given here. A pair of members is compared in the methods that have both. The methods disagree on it if two put it in opposite orders, each by more than any stated margin, and it's otherwise too close to tell if one is within that margin. Signs are counted likewise. A percentage is null where the mean size is within the margin. Agreement between methods doesn't show that they're right.", "quantities": [{"quantity": "the donor level, at which it stops being positive, in eV below the conduction-band bottom", "methods_and_checks": ["Each member is one guest atom in a supercell at one k-point, corrected for the cell's size, and usually by a larger cell in r²SCAN, which in narrow gaps has four. With VASP its structures were searched for in PBEsol and relaxed in r²SCAN, with rVV10 where that is named. The hybrids HSE06 and DD-RSH-CAM, in our DFT code, start mainly from those and from each other's, and r²SCAN's levels are set against HSE06's band edges, so the three aren't independent. Spin–orbit coupling is left out. Where an element has several sites, members may be on different ones. A value that isn't settled is left out, and the members' own records have further doubts. On 104 measured levels r²SCAN was 14% of the gap off on average, which passed our mark. It missed on 3d metals on a site and in Ge. On 105 measured levels HSE06 was 13% of the gap off on average, which passed our mark. It missed on 3d metals on a site, on interstitials and in Ge. On 98 measured levels DD-RSH-CAM was 16% of the gap off on average, which passed our mark. It missed on 3d metals on a site, on interstitials, in Ge, on single acceptors, on interstitial hydrogen and on 3d metals. The tests of the method as it's run here weren't blind: the calculation, and our rules for which values count, were refined after results on those cases had been seen, though nothing was fitted to them. In earlier blind tests against measurement, all three passed our mark on hydrogen and missed it on single donors, and r²SCAN passed it on 3d metals and missed it on single acceptors. A level in the gap is never negative, so the tally of signs says nothing here."], "members": [{"member": "Li", "note": "None is counted, though there may be one, in each method."}, {"member": "Be", "note": "It is (+1/−1) in each method.", "r²SCAN+rVV10": 1.02, "HSE06": 0.81, "DD-RSH-CAM": 0.83}, {"member": "B", "note": "None is counted, though there may be one, in each method."}, {"member": "C", "note": "It is (+1/−1) in each method.", "r²SCAN+rVV10": 0.32, "HSE06": 0.32, "DD-RSH-CAM": 0.23}, {"member": "Na", "note": "None is counted, though there may be one, in each method."}, {"member": "Mg", "note": "It is (+1/−1) in HSE06. None was found in r²SCAN+rVV10 and DD-RSH-CAM.", "HSE06": 1.01}, {"member": "Al", "note": "None is counted, though there may be one, in r²SCAN+rVV10. It isn't settled in HSE06 and DD-RSH-CAM."}, {"member": "Si", "note": "A hydrogen-like model gives it in r²SCAN+rVV10. A spread carrier makes it less sure in HSE06 and DD-RSH-CAM.", "r²SCAN+rVV10": 0.0, "HSE06": 0.01, "DD-RSH-CAM": 0.03}, {"member": "P", "note": "None is counted, though there may be one, in r²SCAN+rVV10. It isn't settled in HSE06 and DD-RSH-CAM."}, {"member": "K", "note": "None is counted, though there may be one, in each method."}, {"member": "Ca", "note": "None is counted, though there may be one, in r²SCAN+rVV10 and DD-RSH-CAM. It isn't settled in HSE06."}, {"member": "Sc", "note": "None is counted, though there may be one, in r²SCAN+rVV10. It isn't settled in HSE06 and DD-RSH-CAM."}, {"member": "V", "note": "None is counted, though there may be one, in HSE06 and DD-RSH-CAM.", "r²SCAN+rVV10": 0.85}, {"member": "Cr", "note": "None was found in HSE06 and DD-RSH-CAM. None is counted, though there may be one, in r²SCAN+rVV10."}, {"member": "Ni", "note": "It isn't settled in HSE06 and DD-RSH-CAM.", "r²SCAN+rVV10": 0.89}, {"member": "Cu", "note": "It is (+2/0) in r²SCAN+rVV10. It isn't settled in HSE06 and DD-RSH-CAM.", "r²SCAN+rVV10": 0.9}, {"member": "Zn", "note": "None was found in each method."}, {"member": "Ga", "note": "None is counted, though there may be one, in r²SCAN+rVV10 and DD-RSH-CAM. It isn't settled in HSE06."}, {"member": "Ge", "note": "It is (+1/−1) in HSE06 and DD-RSH-CAM.", "r²SCAN+rVV10": 0.71, "HSE06": 0.44, "DD-RSH-CAM": 0.46}, {"member": "Sr", "note": "It is (+1/−1) in HSE06. None was found in r²SCAN+rVV10 and DD-RSH-CAM.", "HSE06": 0.94}, {"member": "Y", "note": "None is counted, though there may be one, in r²SCAN+rVV10. It isn't settled in HSE06 and DD-RSH-CAM."}, {"member": "Zr", "note": "It is (+1/−1) in each method.", "r²SCAN+rVV10": 0.26, "HSE06": 0.2, "DD-RSH-CAM": 0.15}, {"member": "Nb", "r²SCAN+rVV10": 0.39, "HSE06": 0.28, "DD-RSH-CAM": 0.26}, {"member": "Mo", "r²SCAN+rVV10": 0.67, "HSE06": 0.74, "DD-RSH-CAM": 0.77}, {"member": "Ru", "note": "It isn't settled in HSE06 and DD-RSH-CAM.", "r²SCAN+rVV10": 0.8}, {"member": "Rh", "note": "None is counted, though there may be one, in r²SCAN+rVV10. It isn't settled in HSE06 and DD-RSH-CAM."}, {"member": "Pd", "note": "It is (+1/−1) in r²SCAN+rVV10 and DD-RSH-CAM. It isn't settled in HSE06.", "r²SCAN+rVV10": 0.67, "DD-RSH-CAM": 0.55}, {"member": "Ag", "note": "None is counted, though there may be one, in each method."}, {"member": "Cd", "note": "None is counted, though there may be one, in r²SCAN+rVV10 and DD-RSH-CAM. It isn't settled in HSE06."}, {"member": "In", "note": "None is counted, though there may be one, in r²SCAN+rVV10. It isn't settled in HSE06 and DD-RSH-CAM."}, {"member": "Sn", "note": "It is (+1/−1) in HSE06 and DD-RSH-CAM. It is probably shallower than is given in r²SCAN+rVV10.", "r²SCAN+rVV10": 0.1, "HSE06": 0.19, "DD-RSH-CAM": 0.16}, {"member": "Sb", "note": "None was found in each method."}, {"member": "Ba", "note": "It is (+1/−1) in r²SCAN+rVV10 and DD-RSH-CAM. It isn't settled in HSE06.", "r²SCAN+rVV10": 0.85, "DD-RSH-CAM": 0.66}, {"member": "La", "note": "None was found in each method."}, {"member": "Gd", "note": "None is counted, though there may be one, in r²SCAN+rVV10. It isn't settled in HSE06 and DD-RSH-CAM. Its 4f electrons are held in the core."}, {"member": "Er", "note": "None is counted, though there may be one, in r²SCAN+rVV10. It isn't settled in HSE06 and DD-RSH-CAM. Its 4f electrons are held in the core."}, {"member": "Hf", "note": "It is (+1/−1) in each method.", "r²SCAN+rVV10": 0.26, "HSE06": 0.2, "DD-RSH-CAM": 0.15}, {"member": "W", "note": "It is (+1/−1) in HSE06 and DD-RSH-CAM.", "r²SCAN+rVV10": 0.28, "HSE06": 0.22, "DD-RSH-CAM": 0.16}, {"member": "Re", "note": "It is (+1/−1) in r²SCAN+rVV10 and HSE06.", "r²SCAN+rVV10": 0.26, "HSE06": 0.17, "DD-RSH-CAM": 0.1}, {"member": "Ir", "note": "None is counted, though there may be one, in r²SCAN+rVV10. It isn't settled in HSE06 and DD-RSH-CAM."}, {"member": "Au", "note": "It is (+2/0) in r²SCAN+rVV10.", "r²SCAN+rVV10": 0.83, "HSE06": 0.71, "DD-RSH-CAM": 0.7}, {"member": "Pb", "note": "None was found in each method."}, {"member": "Bi", "note": "None was found in each method."}], "agreement": {"margin": 0.05, "all methods": {"on_each_member's_sign": {"agree": 13, "disagree": 0, "too_close_to_tell": 1}, "on_each_pair's_order": {"agree": 73, "disagree": 3, "too_close_to_tell": 15}}, "HSE06 against r²SCAN+rVV10": {"on_each_member's_sign": {"agree": 11, "disagree": 0, "too_close_to_tell": 1}, "on_each_pair's_order": {"agree": 52, "disagree": 0, "too_close_to_tell": 14}, "mean_difference": -0.0675, "mean_absolute_difference_as_percent_of_the_mean_size": 22.5, "mean_absolute_difference_in_changes_between_members_as_percent_of_their_mean_size": 34.3}, "DD-RSH-CAM against r²SCAN+rVV10": {"on_each_member's_sign": {"agree": 13, "disagree": 0, "too_close_to_tell": 1}, "on_each_pair's_order": {"agree": 73, "disagree": 3, "too_close_to_tell": 15}, "mean_difference": -0.101, "mean_absolute_difference_as_percent_of_the_mean_size": 27.0, "mean_absolute_difference_in_changes_between_members_as_percent_of_their_mean_size": 30.0}}}, {"quantity": "the acceptor level, at which it turns negative, in eV above the valence-band top", "methods_and_checks": ["Each member is one guest atom in a supercell at one k-point, corrected for the cell's size, and usually by a larger cell in r²SCAN, which in narrow gaps has four. With VASP its structures were searched for in PBEsol and relaxed in r²SCAN, with rVV10 where that is named. The hybrids HSE06 and DD-RSH-CAM, in our DFT code, start mainly from those and from each other's, and r²SCAN's levels are set against HSE06's band edges, so the three aren't independent. Spin–orbit coupling is left out. Where an element has several sites, members may be on different ones. A value that isn't settled is left out, and the members' own records have further doubts. On 104 measured levels r²SCAN was 14% of the gap off on average, which passed our mark. It missed on 3d metals on a site and in Ge. On 105 measured levels HSE06 was 13% of the gap off on average, which passed our mark. It missed on 3d metals on a site, on interstitials and in Ge. On 98 measured levels DD-RSH-CAM was 16% of the gap off on average, which passed our mark. It missed on 3d metals on a site, on interstitials, in Ge, on single acceptors, on interstitial hydrogen and on 3d metals. The tests of the method as it's run here weren't blind: the calculation, and our rules for which values count, were refined after results on those cases had been seen, though nothing was fitted to them. In earlier blind tests against measurement, all three passed our mark on hydrogen and missed it on single donors, and r²SCAN passed it on 3d metals and missed it on single acceptors. A level in the gap is never negative, so the tally of signs says nothing here."], "members": [{"member": "Li", "note": "It is (0/−2) in each method.", "r²SCAN+rVV10": 0.02, "HSE06": 0.22, "DD-RSH-CAM": 0.11}, {"member": "Be", "note": "It is (+1/−1) in each method.", "r²SCAN+rVV10": 0.04, "HSE06": 0.21, "DD-RSH-CAM": 0.1}, {"member": "B", "note": "It is (0/−2) in each method.", "r²SCAN+rVV10": 0.82, "HSE06": 0.84, "DD-RSH-CAM": 0.84}, {"member": "C", "note": "It is (+1/−1) in each method.", "r²SCAN+rVV10": 0.74, "HSE06": 0.7, "DD-RSH-CAM": 0.7}, {"member": "Na", "note": "It is (0/−2) in each method.", "r²SCAN+rVV10": 0.21, "HSE06": 0.38, "DD-RSH-CAM": 0.2}, {"member": "Mg", "note": "It is (+1/−1) in HSE06. A hydrogen-like model gives it in r²SCAN+rVV10 and DD-RSH-CAM.", "r²SCAN+rVV10": 0.0, "HSE06": 0.01, "DD-RSH-CAM": 0.0}, {"member": "Al", "note": "None is counted, though there may be one, in r²SCAN+rVV10. It isn't settled in HSE06 and DD-RSH-CAM."}, {"member": "Si", "note": "None was found in each method."}, {"member": "P", "note": "It is (0/−2) in r²SCAN+rVV10. It isn't settled in HSE06 and DD-RSH-CAM.", "r²SCAN+rVV10": 0.9}, {"member": "K", "note": "It is (0/−2) in each method.", "r²SCAN+rVV10": 0.24, "HSE06": 0.28, "DD-RSH-CAM": 0.23}, {"member": "Ca", "note": "A hydrogen-like model gives it in r²SCAN+rVV10 and DD-RSH-CAM. It isn't settled in HSE06.", "r²SCAN+rVV10": 0.0, "DD-RSH-CAM": 0.0}, {"member": "Sc", "note": "None is counted, though there may be one, in r²SCAN+rVV10. It isn't settled in HSE06 and DD-RSH-CAM."}, {"member": "V", "r²SCAN+rVV10": 0.8, "HSE06": 0.74, "DD-RSH-CAM": 0.57}, {"member": "Cr", "note": "None was found in HSE06. None is counted, though there may be one, in r²SCAN+rVV10.", "DD-RSH-CAM": 0.89}, {"member": "Ni", "note": "It isn't settled in HSE06 and DD-RSH-CAM.", "r²SCAN+rVV10": 0.28}, {"member": "Cu", "note": "It isn't settled in HSE06 and DD-RSH-CAM.", "r²SCAN+rVV10": 0.23}, {"member": "Zn", "note": "A hydrogen-like model gives it in each method.", "r²SCAN+rVV10": 0.0, "HSE06": 0.0, "DD-RSH-CAM": 0.0}, {"member": "Ga", "note": "It is (0/−2) in r²SCAN+rVV10. None is counted, though there may be one, in DD-RSH-CAM. It isn't settled in HSE06.", "r²SCAN+rVV10": 0.95}, {"member": "Ge", "note": "It is (+1/−1) in HSE06 and DD-RSH-CAM.", "r²SCAN+rVV10": 0.5, "HSE06": 0.59, "DD-RSH-CAM": 0.48}, {"member": "Sr", "note": "It is (+1/−1) in HSE06. A hydrogen-like model gives it in r²SCAN+rVV10 and DD-RSH-CAM.", "r²SCAN+rVV10": 0.0, "HSE06": 0.08, "DD-RSH-CAM": 0.0}, {"member": "Y", "note": "None is counted, though there may be one, in r²SCAN+rVV10. It isn't settled in HSE06 and DD-RSH-CAM."}, {"member": "Zr", "note": "It is (+1/−1) in each method.", "r²SCAN+rVV10": 0.8, "HSE06": 0.82, "DD-RSH-CAM": 0.78}, {"member": "Nb", "r²SCAN+rVV10": 0.8, "HSE06": 0.79, "DD-RSH-CAM": 0.77}, {"member": "Mo", "note": "None is counted, though there may be one, in DD-RSH-CAM. It isn't settled in r²SCAN+rVV10 and HSE06."}, {"member": "Ru", "r²SCAN+rVV10": 0.65, "HSE06": 0.63, "DD-RSH-CAM": 0.57}, {"member": "Rh", "note": "None is counted, though there may be one, in r²SCAN+rVV10. It isn't settled in HSE06 and DD-RSH-CAM."}, {"member": "Pd", "note": "It is (+1/−1) in r²SCAN+rVV10 and DD-RSH-CAM. It isn't settled in HSE06.", "r²SCAN+rVV10": 0.39, "DD-RSH-CAM": 0.39}, {"member": "Ag", "note": "A spread carrier makes it less sure in HSE06 and DD-RSH-CAM.", "r²SCAN+rVV10": 0.24, "HSE06": 0.08, "DD-RSH-CAM": 0.06}, {"member": "Cd", "note": "A hydrogen-like model gives it in r²SCAN+rVV10 and DD-RSH-CAM. It isn't settled in HSE06.", "r²SCAN+rVV10": 0.0, "DD-RSH-CAM": 0.0}, {"member": "In", "note": "None is counted, though there may be one, in r²SCAN+rVV10. It isn't settled in HSE06 and DD-RSH-CAM."}, {"member": "Sn", "note": "It is (+1/−1) in HSE06 and DD-RSH-CAM. None is counted, though there may be one, in r²SCAN+rVV10.", "HSE06": 0.83, "DD-RSH-CAM": 0.77}, {"member": "Sb", "note": "None was found in each method."}, {"member": "Ba", "note": "It is (+1/−1) in r²SCAN+rVV10 and DD-RSH-CAM. It isn't settled in HSE06.", "r²SCAN+rVV10": 0.21, "DD-RSH-CAM": 0.28}, {"member": "La", "note": "None was found in each method."}, {"member": "Gd", "note": "None is counted, though there may be one, in r²SCAN+rVV10. It isn't settled in HSE06 and DD-RSH-CAM. Its 4f electrons are held in the core."}, {"member": "Er", "note": "None is counted, though there may be one, in r²SCAN+rVV10. It isn't settled in HSE06 and DD-RSH-CAM. Its 4f electrons are held in the core."}, {"member": "Hf", "note": "It is (+1/−1) in each method.", "r²SCAN+rVV10": 0.8, "HSE06": 0.82, "DD-RSH-CAM": 0.79}, {"member": "W", "note": "It is (+1/−1) in HSE06 and DD-RSH-CAM.", "r²SCAN+rVV10": 0.81, "HSE06": 0.81, "DD-RSH-CAM": 0.77}, {"member": "Re", "note": "It is (+1/−1) in r²SCAN+rVV10 and HSE06.", "r²SCAN+rVV10": 0.81, "HSE06": 0.85, "DD-RSH-CAM": 0.9}, {"member": "Ir", "note": "None is counted, though there may be one, in r²SCAN+rVV10. It isn't settled in HSE06 and DD-RSH-CAM."}, {"member": "Au", "note": "It is (0/−2) in each method.", "r²SCAN+rVV10": 0.36, "HSE06": 0.37, "DD-RSH-CAM": 0.27}, {"member": "Pb", "note": "A hydrogen-like model gives it in each method.", "r²SCAN+rVV10": 0.0, "HSE06": 0.0, "DD-RSH-CAM": 0.0}, {"member": "Bi", "note": "None was found in each method."}], "agreement": {"margin": 0.05, "all methods": {"on_each_member's_sign": {"agree": 17, "disagree": 0, "too_close_to_tell": 8}, "on_each_pair's_order": {"agree": 225, "disagree": 3, "too_close_to_tell": 68}}, "DD-RSH-CAM against r²SCAN+rVV10": {"on_each_member's_sign": {"agree": 16, "disagree": 0, "too_close_to_tell": 8}, "on_each_pair's_order": {"agree": 214, "disagree": 1, "too_close_to_tell": 61}, "mean_difference": -0.0179, "mean_absolute_difference_as_percent_of_the_mean_size": 11.8, "mean_absolute_difference_in_changes_between_members_as_percent_of_their_mean_size": 19.2}, "HSE06 against r²SCAN+rVV10": {"on_each_member's_sign": {"agree": 14, "disagree": 0, "too_close_to_tell": 6}, "on_each_pair's_order": {"agree": 145, "disagree": 2, "too_close_to_tell": 43}, "mean_difference": 0.029, "mean_absolute_difference_as_percent_of_the_mean_size": 13.4, "mean_absolute_difference_in_changes_between_members_as_percent_of_their_mean_size": 22.7}}}, {"quantity": "formation energy from the elements at 0 K, with the Fermi level in mid-gap, in eV", "methods_and_checks": ["The guest comes from its element at 0 K, and any atom that it replaces returns to its own, so no compound limits their chemical potentials. The Fermi level is in the middle of HSE06's gap, and each method has its own lowest charge there. The elements have r²SCAN's structures and magnetic orders in each method, but for weak moments and moves worth under 0.05 eV, and any change that r²SCAN found in a larger supercell is added in each. Unless it's noted otherwise, the r²SCAN and rev-vdW-DF2 values are VASP's, shifted by our DFT code's difference from it on single points in r²SCAN. The HSE06 value comes from the same code and supercells as its levels, with no dispersion forces. The rev-vdW-DF2 value comes from single points in VASP on r²SCAN's structures and spins, at each charge within 0.5 eV of the lowest in r²SCAN. HSE06's and rev-vdW-DF2's formation energies haven't been checked against measurements."], "members": [{"member": "Li", "r²SCAN+rVV10": -1.78, "HSE06": -1.71, "rev-vdW-DF2": -1.27}, {"member": "Be", "r²SCAN+rVV10": -0.93, "HSE06": -1.13, "rev-vdW-DF2": -0.65}, {"member": "B", "r²SCAN+rVV10": 0.61, "HSE06": 0.32, "rev-vdW-DF2": 0.79}, {"member": "C", "r²SCAN+rVV10": 3.12, "HSE06": 3.02, "rev-vdW-DF2": 3.08}, {"member": "Na", "r²SCAN+rVV10": -1.67, "HSE06": -1.53, "rev-vdW-DF2": -1.0}, {"member": "Mg", "r²SCAN+rVV10": -2.66, "HSE06": -2.64, "rev-vdW-DF2": -2.1}, {"member": "Al", "r²SCAN+rVV10": -2.23, "rev-vdW-DF2": -1.86}, {"member": "Si", "r²SCAN+rVV10": -0.43, "HSE06": -0.61, "rev-vdW-DF2": -0.27}, {"member": "P", "r²SCAN+rVV10": 0.33, "rev-vdW-DF2": 0.33}, {"member": "K", "r²SCAN+rVV10": -1.67, "HSE06": -1.38, "rev-vdW-DF2": -1.03}, {"member": "Ca", "r²SCAN+rVV10": -3.83, "rev-vdW-DF2": -3.27}, {"member": "Sc", "r²SCAN+rVV10": -4.59, "rev-vdW-DF2": -3.93}, {"member": "V", "note": "HSE06's value rests on elemental V, and a hybrid is poorly suited to a metal with partly filled d bands.", "r²SCAN+rVV10": -2.22, "HSE06": -3.02, "rev-vdW-DF2": -1.26}, {"member": "Cr", "note": "HSE06's value rests on elemental Cr, and a hybrid is poorly suited to a magnetic metal.", "r²SCAN+rVV10": -1.98, "HSE06": -2.27, "rev-vdW-DF2": -1.12}, {"member": "Ni", "note": "The charge in mid-gap is −1 in r²SCAN+rVV10, 0 in rev-vdW-DF2.", "r²SCAN+rVV10": -0.46, "rev-vdW-DF2": 0.18}, {"member": "Cu", "r²SCAN+rVV10": 0.37, "rev-vdW-DF2": 0.64}, {"member": "Zn", "r²SCAN+rVV10": -0.96, "HSE06": -1.15, "rev-vdW-DF2": -0.61}, {"member": "Ga", "r²SCAN+rVV10": -1.11, "rev-vdW-DF2": -0.73}, {"member": "Ge", "note": "The charge in mid-gap is −1 in r²SCAN+rVV10, +1 in HSE06, −1 in rev-vdW-DF2.", "r²SCAN+rVV10": 0.01, "HSE06": -0.15, "rev-vdW-DF2": 0.02}, {"member": "Sr", "r²SCAN+rVV10": -3.92, "HSE06": -3.71, "rev-vdW-DF2": -3.22}, {"member": "Y", "r²SCAN+rVV10": -4.79, "rev-vdW-DF2": -4.12}, {"member": "Zr", "note": "HSE06's value rests on elemental Zr, and a hybrid is poorly suited to a metal with partly filled d bands.", "r²SCAN+rVV10": -3.94, "HSE06": -4.1, "rev-vdW-DF2": -3.36}, {"member": "Nb", "note": "HSE06's value rests on elemental Nb, and a hybrid is poorly suited to a metal with partly filled d bands.", "r²SCAN+rVV10": -1.88, "HSE06": -2.13, "rev-vdW-DF2": -1.51}, {"member": "Mo", "note": "The charge in mid-gap is 0 in r²SCAN+rVV10, +1 in rev-vdW-DF2.", "r²SCAN+rVV10": -0.8, "rev-vdW-DF2": -0.06}, {"member": "Ru", "r²SCAN+rVV10": -0.38, "rev-vdW-DF2": 0.07}, {"member": "Rh", "r²SCAN+rVV10": -1.09, "rev-vdW-DF2": -0.7}, {"member": "Pd", "r²SCAN+rVV10": 0.33, "rev-vdW-DF2": 0.55}, {"member": "Ag", "r²SCAN+rVV10": 0.53, "HSE06": 0.32, "rev-vdW-DF2": 0.87}, {"member": "Cd", "r²SCAN+rVV10": -0.94, "rev-vdW-DF2": -0.44}, {"member": "In", "r²SCAN+rVV10": -1.34, "rev-vdW-DF2": -0.79}, {"member": "Sn", "r²SCAN+rVV10": -0.65, "HSE06": -0.63, "rev-vdW-DF2": -0.39}, {"member": "Sb", "r²SCAN+rVV10": -0.41, "HSE06": -0.4, "rev-vdW-DF2": -0.31}, {"member": "Ba", "r²SCAN+rVV10": -3.15, "rev-vdW-DF2": -2.68}, {"member": "La", "note": "HSE06's value rests on elemental La, and a hybrid is poorly suited to a metal with partly filled d bands.", "r²SCAN+rVV10": -5.0, "HSE06": -5.06, "rev-vdW-DF2": -3.98}, {"member": "Gd", "note": "The 4f electrons of Gd are held in the core, in the metal too, which may move all these values alike by some tenths of an eV. Its 4f electrons are held in the core.", "r²SCAN+rVV10": -4.65, "rev-vdW-DF2": -3.93}, {"member": "Er", "note": "The 4f electrons of Er are held in the core, in the metal too, which may move all these values alike by some tenths of an eV. Its 4f electrons are held in the core.", "r²SCAN+rVV10": -4.72, "rev-vdW-DF2": -4.0}, {"member": "Hf", "note": "HSE06's value rests on elemental Hf, and a hybrid is poorly suited to a metal with partly filled d bands.", "r²SCAN+rVV10": -3.85, "HSE06": -4.05, "rev-vdW-DF2": -3.26}, {"member": "W", "note": "The charge in mid-gap is +1 in r²SCAN+rVV10, +1 in HSE06, +2 in rev-vdW-DF2. HSE06's value rests on elemental W, and a hybrid is poorly suited to a metal with partly filled d bands.", "r²SCAN+rVV10": 0.1, "HSE06": -0.17, "rev-vdW-DF2": 0.48}, {"member": "Re", "r²SCAN+rVV10": 0.3, "rev-vdW-DF2": 0.84}, {"member": "Ir", "r²SCAN+rVV10": -0.64, "rev-vdW-DF2": -0.26}, {"member": "Au", "r²SCAN+rVV10": 0.8, "HSE06": 0.69, "rev-vdW-DF2": 1.09}, {"member": "Pb", "r²SCAN+rVV10": -0.91, "HSE06": -0.77, "rev-vdW-DF2": -0.47}, {"member": "Bi", "r²SCAN+rVV10": -0.67, "HSE06": -0.6, "rev-vdW-DF2": -0.45}], "agreement": {"margin": 0.1, "all methods": {"on_each_member's_sign": {"agree": 38, "disagree": 2, "too_close_to_tell": 3}, "on_each_pair's_order": {"agree": 830, "disagree": 12, "too_close_to_tell": 61}}, "rev-vdW-DF2 against r²SCAN+rVV10": {"on_each_member's_sign": {"agree": 38, "disagree": 1, "too_close_to_tell": 4}, "on_each_pair's_order": {"agree": 833, "disagree": 10, "too_close_to_tell": 60}, "mean_difference": 0.457, "mean_absolute_difference_as_percent_of_the_mean_size": 25.7, "mean_absolute_difference_in_changes_between_members_as_percent_of_their_mean_size": 13.5}, "HSE06 against r²SCAN+rVV10": {"on_each_member's_sign": {"agree": 22, "disagree": 0, "too_close_to_tell": 2}, "on_each_pair's_order": {"agree": 260, "disagree": 1, "too_close_to_tell": 15}, "mean_difference": -0.104, "mean_absolute_difference_as_percent_of_the_mean_size": 10.9, "mean_absolute_difference_in_changes_between_members_as_percent_of_their_mean_size": 11.7}}}, {"quantity": "its charge with the Fermi level in mid-gap", "methods_and_checks": ["Each member is one guest atom in a supercell at one k-point, corrected for the cell's size, and usually by a larger cell in r²SCAN, which in narrow gaps has four. With VASP its structures were searched for in PBEsol and relaxed in r²SCAN, with rVV10 where that is named. The hybrids HSE06 and DD-RSH-CAM, in our DFT code, start mainly from those and from each other's, and r²SCAN's levels are set against HSE06's band edges, so the three aren't independent. Spin–orbit coupling is left out. Where an element has several sites, members may be on different ones. A value that isn't settled is left out, and the members' own records have further doubts. On 104 measured levels r²SCAN was 14% of the gap off on average, which passed our mark. It missed on 3d metals on a site and in Ge. On 105 measured levels HSE06 was 13% of the gap off on average, which passed our mark. It missed on 3d metals on a site, on interstitials and in Ge. On 98 measured levels DD-RSH-CAM was 16% of the gap off on average, which passed our mark. It missed on 3d metals on a site, on interstitials, in Ge, on single acceptors, on interstitial hydrogen and on 3d metals. The tests of the method as it's run here weren't blind: the calculation, and our rules for which values count, were refined after results on those cases had been seen, though nothing was fitted to them. In earlier blind tests against measurement, all three passed our mark on hydrogen and missed it on single donors, and r²SCAN passed it on 3d metals and missed it on single acceptors. In the tallies, a charge of 0 or two equal charges count as too close to tell."], "members": [{"member": "Li", "r²SCAN+rVV10": -2.0, "HSE06": -2.0, "DD-RSH-CAM": -2.0}, {"member": "Be", "r²SCAN+rVV10": -1.0, "HSE06": -1.0, "DD-RSH-CAM": -1.0}, {"member": "B", "r²SCAN+rVV10": 0.0, "HSE06": 0.0, "DD-RSH-CAM": 0.0}, {"member": "C", "r²SCAN+rVV10": 1.0, "HSE06": 1.0, "DD-RSH-CAM": 1.0}, {"member": "Na", "r²SCAN+rVV10": -2.0, "HSE06": -2.0, "DD-RSH-CAM": -2.0}, {"member": "Mg", "r²SCAN+rVV10": -1.0, "HSE06": -1.0, "DD-RSH-CAM": -1.0}, {"member": "Al", "r²SCAN+rVV10": 0.0}, {"member": "Si", "r²SCAN+rVV10": 1.0, "HSE06": 1.0, "DD-RSH-CAM": 1.0}, {"member": "P", "r²SCAN+rVV10": 0.0}, {"member": "K", "r²SCAN+rVV10": -2.0, "HSE06": -2.0, "DD-RSH-CAM": -2.0}, {"member": "Ca", "r²SCAN+rVV10": -1.0, "DD-RSH-CAM": -1.0}, {"member": "Sc", "r²SCAN+rVV10": 0.0}, {"member": "V", "r²SCAN+rVV10": 0.0, "HSE06": 0.0, "DD-RSH-CAM": 0.0}, {"member": "Cr", "r²SCAN+rVV10": 0.0, "HSE06": 0.0, "DD-RSH-CAM": 0.0}, {"member": "Ni", "r²SCAN+rVV10": -1.0}, {"member": "Cu", "r²SCAN+rVV10": -1.0}, {"member": "Zn", "r²SCAN+rVV10": -1.0, "HSE06": -1.0, "DD-RSH-CAM": -1.0}, {"member": "Ga", "r²SCAN+rVV10": 0.0, "DD-RSH-CAM": 0.0}, {"member": "Ge", "r²SCAN+rVV10": -1.0, "HSE06": 1.0, "DD-RSH-CAM": 1.0}, {"member": "Sr", "r²SCAN+rVV10": -1.0, "HSE06": -1.0, "DD-RSH-CAM": -1.0}, {"member": "Y", "r²SCAN+rVV10": 0.0}, {"member": "Zr", "r²SCAN+rVV10": 1.0, "HSE06": 1.0, "DD-RSH-CAM": 1.0}, {"member": "Nb", "r²SCAN+rVV10": 2.0, "HSE06": 2.0, "DD-RSH-CAM": 2.0}, {"member": "Mo", "r²SCAN+rVV10": 0.0, "DD-RSH-CAM": 0.0}, {"member": "Ru", "r²SCAN+rVV10": 0.0}, {"member": "Rh", "r²SCAN+rVV10": 0.0}, {"member": "Pd", "r²SCAN+rVV10": -1.0, "DD-RSH-CAM": -1.0}, {"member": "Ag", "r²SCAN+rVV10": -2.0, "HSE06": -2.0, "DD-RSH-CAM": -2.0}, {"member": "Cd", "r²SCAN+rVV10": -1.0, "DD-RSH-CAM": -1.0}, {"member": "In", "r²SCAN+rVV10": 0.0}, {"member": "Sn", "r²SCAN+rVV10": 1.0, "HSE06": 1.0, "DD-RSH-CAM": 1.0}, {"member": "Sb", "r²SCAN+rVV10": 0.0, "HSE06": 0.0, "DD-RSH-CAM": 0.0}, {"member": "Ba", "r²SCAN+rVV10": -1.0, "DD-RSH-CAM": -1.0}, {"member": "La", "r²SCAN+rVV10": 0.0, "HSE06": 0.0, "DD-RSH-CAM": 0.0}, {"member": "Gd", "note": "Its 4f electrons are held in the core.", "r²SCAN+rVV10": 0.0}, {"member": "Er", "note": "Its 4f electrons are held in the core.", "r²SCAN+rVV10": 0.0}, {"member": "Hf", "r²SCAN+rVV10": 1.0, "HSE06": 1.0, "DD-RSH-CAM": 1.0}, {"member": "W", "r²SCAN+rVV10": 1.0, "HSE06": 1.0, "DD-RSH-CAM": 1.0}, {"member": "Re", "r²SCAN+rVV10": 1.0, "DD-RSH-CAM": 1.0}, {"member": "Ir", "r²SCAN+rVV10": 0.0}, {"member": "Au", "r²SCAN+rVV10": -2.0, "HSE06": -2.0, "DD-RSH-CAM": -2.0}, {"member": "Pb", "r²SCAN+rVV10": -1.0, "HSE06": -1.0, "DD-RSH-CAM": -1.0}, {"member": "Bi", "r²SCAN+rVV10": 0.0, "HSE06": 0.0, "DD-RSH-CAM": 0.0}], "agreement": {"all methods": {"on_each_member's_sign": {"agree": 22, "disagree": 1, "too_close_to_tell": 8}, "on_each_pair's_order": {"agree": 346, "disagree": 8, "too_close_to_tell": 111}}, "DD-RSH-CAM against r²SCAN+rVV10": {"on_each_member's_sign": {"agree": 22, "disagree": 1, "too_close_to_tell": 8}, "on_each_pair's_order": {"agree": 346, "disagree": 8, "too_close_to_tell": 111}, "mean_difference": 0.0645, "mean_absolute_difference_as_percent_of_the_mean_size": 6.9, "mean_absolute_difference_in_changes_between_members_as_percent_of_their_mean_size": 10.3}, "HSE06 against r²SCAN+rVV10": {"on_each_member's_sign": {"agree": 17, "disagree": 1, "too_close_to_tell": 6}, "on_each_pair's_order": {"agree": 209, "disagree": 6, "too_close_to_tell": 61}, "mean_difference": 0.0833, "mean_absolute_difference_as_percent_of_the_mean_size": 8.3, "mean_absolute_difference_in_changes_between_members_as_percent_of_their_mean_size": 12.1}}}, {"quantity": "the distance from the guest to its nearest atom at that charge, in Å", "methods_and_checks": ["It is VASP's, in the first supercell, after a search in PBEsol, and wasn't checked against measurement. Each functional relaxes from the last one's structure, and stops once it's predicted to gain under 8 meV more (16 in r²SCAN, after its first step), so distances may be a few hundredths of an Å off its own minimum, or still the last one's."], "members": [{"member": "Li", "r²SCAN+rVV10": 2.6}, {"member": "Be", "r²SCAN+rVV10": 2.25}, {"member": "B", "r²SCAN+rVV10": 2.06}, {"member": "C", "r²SCAN+rVV10": 1.86}, {"member": "Na", "r²SCAN+rVV10": 2.88}, {"member": "Mg", "r²SCAN+rVV10": 2.66}, {"member": "Al", "r²SCAN+rVV10": 2.49}, {"member": "Si", "r²SCAN+rVV10": 2.42}, {"member": "P", "r²SCAN+rVV10": 2.28}, {"member": "K", "r²SCAN+rVV10": 3.1}, {"member": "Ca", "r²SCAN+rVV10": 2.84}, {"member": "Sc", "r²SCAN+rVV10": 2.68}, {"member": "V", "r²SCAN+rVV10": 2.58}, {"member": "Cr", "r²SCAN+rVV10": 2.53}, {"member": "Ni", "r²SCAN+rVV10": 2.51}, {"member": "Cu", "r²SCAN+rVV10": 2.37}, {"member": "Zn", "r²SCAN+rVV10": 2.46}, {"member": "Ga", "r²SCAN+rVV10": 2.5}, {"member": "Ge", "r²SCAN+rVV10": 2.62}, {"member": "Sr", "r²SCAN+rVV10": 3.02}, {"member": "Y", "r²SCAN+rVV10": 2.81}, {"member": "Zr", "r²SCAN+rVV10": 2.63}, {"member": "Nb", "r²SCAN+rVV10": 2.45}, {"member": "Mo", "r²SCAN+rVV10": 2.58}, {"member": "Ru", "r²SCAN+rVV10": 2.49}, {"member": "Rh", "r²SCAN+rVV10": 2.48}, {"member": "Pd", "r²SCAN+rVV10": 2.51}, {"member": "Ag", "r²SCAN+rVV10": 2.6}, {"member": "Cd", "r²SCAN+rVV10": 2.72}, {"member": "In", "r²SCAN+rVV10": 2.7}, {"member": "Sn", "r²SCAN+rVV10": 2.67}, {"member": "Sb", "r²SCAN+rVV10": 2.59}, {"member": "Ba", "r²SCAN+rVV10": 3.01}, {"member": "La", "r²SCAN+rVV10": 3.02}, {"member": "Gd", "note": "Its 4f electrons are held in the core.", "r²SCAN+rVV10": 2.83}, {"member": "Er", "note": "Its 4f electrons are held in the core.", "r²SCAN+rVV10": 2.79}, {"member": "Hf", "r²SCAN+rVV10": 2.61}, {"member": "W", "r²SCAN+rVV10": 2.53}, {"member": "Re", "r²SCAN+rVV10": 2.47}, {"member": "Ir", "r²SCAN+rVV10": 2.48}, {"member": "Au", "r²SCAN+rVV10": 2.44}, {"member": "Pb", "r²SCAN+rVV10": 2.83}, {"member": "Bi", "r²SCAN+rVV10": 2.71}]}]}